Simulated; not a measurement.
{"formula": "C17H15NO4", "space_group": "P1", "property": "spin–orbit splittings at the band edges", "method": {"name": "r²SCAN with spin–orbit coupling", "program": "dft", "known_error": "In our tests on 11 semiconductors with no atom heavier than tellurium, r²SCAN's split-off energies were typically 5% under the measured ones (in Carrier and Wei, arXiv:cond-mat/0403409), while its gaps are usually too narrow, and its spin splittings have had only one test against measurement (Sakano et al., arXiv:1205.3005)."}, "notes": ["The bands, and so the gap, were made self-consistent with spin–orbit coupling, with no atom moved.", "Coordinates of k are in the reciprocal axes of the conventional cell.", "The remaining notes are on the crystal's structure and ground state.", "In a crystal of molecules, the gap in r²SCAN+rVV10 was typically 35 to 45% narrower than by G₀W₀ in our tests."], "structure": {"cell": {"a": 6.147, "b": 7.513, "c": 7.818, "alpha": 69.74, "beta": 87.3, "gamma": 88.88}, "sites": [["C", "1a", 0, 0, 0], ["C", "1a", 0.0355, 0.6569, 0.7414], ["C", "1a", 0.0623, 0.3195, 0.7471], ["C", "1a", 0.0933, 0.4539, 0.8592], ["C", "1a", 0.074, 0.8224, 0.1048], ["C", "1a", 0.1145, 0.9515, 0.4826], ["C", "1a", 0.133, 0.1215, 0.8595], ["C", "1a", 0.1858, 0.7726, 0.5946], ["C", "1a", 0.2548, 0.0715, 0.3513], ["C", "1a", 0.2815, 0.766, 0.0657], ["C", "1a", 0.3399, 0.0589, 0.8233], ["C", "1a", 0.4, 0.716, 0.5719], ["C", "1a", 0.4163, 0.8809, 0.9246], ["C", "1a", 0.4693, 0.0155, 0.332], ["C", "1a", 0.5408, 0.8371, 0.4412], ["C", "1a", 0.78, 0.3574, 0.5171], ["C", "1a", 0.8327, 0.3284, 0.6877], ["H", "1a", 0.1713, 0.3692, 0.6259], ["H", "1a", 0.1971, 0.2086, 0.2647], ["H", "1a", 0.2639, 0.4439, 0.8964], ["H", "1a", 0.4407, 0.149, 0.7104], ["H", "1a", 0.4611, 0.58, 0.6582], ["H", "1a", 0.5804, 0.1127, 0.2329], ["H", "1a", 0.5749, 0.831, 0.8947], ["H", "1a", 0.7074, 0.7924, 0.4278], ["H", "1a", 0.612, 0.3629, 0.4788], ["H", "1a", 0.7058, 0.309, 0.7946], ["H", "1a", 0.8399, 0.4899, -0.0038], ["H", "1a", 0.8382, 0.0452, 0.0281], ["H", "1a", 0.9037, 0.3765, 0.4085], ["H", "1a", 0.9492, 0.9953, 0.5031], ["H", "1a", 0.974, 0.7267, 0.2145], ["O", "1a", 0.2654, 0.5, 0.3241], ["O", "1a", 0.5213, 0.5136, 0.1204], ["O", "1a", 0.8585, 0.7177, 0.7748], ["O", "1a", 0.9605, 0.3994, 0.0198], ["N", "1a", 0.361, 0.5813, 0.177]], "relaxed_in": "r²SCAN+rVV10", "starting_structure": "a measured one from the Crystallography Open Database"}, "values": {"r²SCAN_gap_without_the_coupling_eV": 2.63, "r²SCAN_gap_with_the_coupling_eV": 2.63, "valence_top_at": "near k = (0.46, 0.58, 0.42)", "conduction_bottom_at": "zone-boundary point k = (0.5, 0.5, 0)", "valence_spin_splitting_meV": 0, "conduction_spin_splitting_meV": 0, "conduction_spin_splitting_coefficient_α_eV_Å": "under 0.05"}, "ground_state": {"method": "r²SCAN+rVV10", "program": "dft", "energy_above_hull_meV_per_atom": 306, "magnetic_order": "none"}, "notes_on_the_results": {"notes": ["Without the coupling, neither edge is a threefold level that lies clear of the other bands, so no split-off energy is given.", "Spins at the valence edge: the band's two branches lie within 1 meV of each other. The edge lies 0.126 Å⁻¹ from the zone-boundary point k = (0.5, 0.5, 0.5), where time reversal makes them meet, and 4.9 meV higher than the band there. That is more than the splitting, so the edge has been moved by something else, and no linear coefficient describes it.", "Spins at the conduction edge: the band's two branches lie within 1 meV of each other. Near the zone-boundary point k = (0.5, 0.5, 0) they have no splitting that is linear in k, or one with a coefficient under 0.05 eV Å.", "The remaining notes are on the crystal's structure and ground state.", "Its volume ends 9% smaller than in the measured structure from which it began. The calculation leaves out thermal and zero-point expansion."]}, "run_times": {"this_property": ["r²SCAN single point, 2 runs (37 atoms): 9 s (36 k-points) and 18 s (120 k-points) on 16 vCPUs (AMD EPYC).", "r²SCAN single point with band energies, 3 runs (37 atoms, 36 k-points): from 13 s (bands at 30 k-points) to 19 s (bands at 52 k-points) on 16 vCPUs (AMD EPYC), summing to 49 s.", "r²SCAN+SOC single point with band energies (37 atoms, 36 k-points, with a search for the band edges over many further k-points): 86 s on 16 vCPUs (AMD EPYC).", "Together these used 43 vCPU-minutes."]}}